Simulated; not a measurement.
{"formula": "CoPd8Zn2", "space_group": "C2/m", "property": "magnetocrystalline anisotropy and orbital moments", "method": {"name": "r²SCAN with spin–orbit coupling, in the projected form, by second variation, summed by tetrahedra", "program": "dft", "known_error": "On 20 ferromagnetic metals in our tests, given their measured structures and orders, it had the measured easy direction for 16 and the anisotropy constant within a factor of two for 10, but another order can reverse its sign. r²SCAN has no unique form for spins that can tilt. On 60 random magnets with small cells, in the DFT code but with smearing, older PAW data and coarser k-meshes, the spin–orbit part in its multicollinear form, which we trust less, differed from the projected form's by a median of 21%, and had the other sign for 6. In the projected form, second variation came within 10% of self-consistent runs for 56 of the 58 of those that had both."}, "notes": ["The anisotropy field is 2K/M, the magnetic hardness is √(K/μ₀M²), and the bound on the energy product is for a coercivity as large as that field.", "The anisotropy is for 0 K, and includes the dipolar energy. We haven't tested the orbital moments against measurements.", "An element's sites are numbered as they come in the structure.", "The remaining notes are on the crystal's structure and ground state.", "r²SCAN puts the magnetic metals Cr, Fe and Co too low in energy beside many of their compounds, so one that has been made can seem unstable, most of all where that element is among its competing phases.", "r²SCAN can give a metal moments that are too large, or that the real one lacks, and can choose the wrong order."], "structure": {"cell": {"a": 13.638, "b": 3.988, "c": 6.079, "beta": 106.69}, "sites": [["Co", "2a", 0, 0, 0], ["Pd", "4i", 0.098, 0, 0.457], ["Pd", "4i", 0.1774, 0, 0.9205], ["Pd", "4i", 0.3549, 0, 0.8006], ["Pd", "4i", 0.4571, 0, 0.2672], ["Zn", "4i", 0.2776, 0, 0.3521]], "relaxed_in": "r²SCAN", "starting_structure": "a calculated one from the Alexandria database"}, "values": {"anisotropy_constant_MJ_per_m3": 0.34, "anisotropy_energy_meV_per_magnetic_atom": 0.34, "easy_axis": "[0.35 0 1]", "hard_axis": "[2 0 −3]", "direction_is_clear_of_the_k_point_error": true, "anisotropy_field_T": 3.6, "magnetic_hardness_parameter": 2.74, "bound_on_the_energy_product_kJ_per_m3": 11, "spin_magnetisation_T": 0.24, "orbital_moments_μB": {"spins along [0.35 0 1]": {"Co": 0.08, "Pd1": 0.014, "Pd2": 0.019, "Pd3": 0.009, "Pd4": 0.027}, "spins along b": {"Co": 0.078, "Pd1": 0.015, "Pd2": 0.018, "Pd3": 0.006, "Pd4": 0.021}}}, "ground_state": {"method": "r²SCAN", "program": "dft", "energy_above_hull_meV_per_atom": 32, "magnetic_order": "ferromagnetic"}, "notes_on_the_results": {"notes": ["Spin–orbit coupling is added to the collinear state by second variation. In r²SCAN the spin moments within atomic spheres are Co 2.33, Pd1 0.12, Pd2 0.16, Pd3 0.09, Pd4 0.17 μB.", "The easiest direction is [0.35 0 1]. Spins along b cost 0.336 meV per magnetic atom more, and along [2 0 −3], the hardest, 0.354. The barrier between the first two is K = 0.339 MJ/m³, to within about 0.067 from the k-points and how they are summed.", "In meV per magnetic atom, the energy along b less that along [0.35 0 1] is made of +0.42 from spin–orbit coupling in second variation with smearing, −0.07 from removing the smearing and −0.01 from the dipolar fields between the atoms (without a sample's shape). Half the change in each element's spin–orbit energy is Co +0.06, Pd +0.35, Zn +0.00. That splits what two elements cause together equally between them, and would add up to the first part if second order were exact.", "Orbital moments are means over a site's atoms, projected on orthogonalised (Löwdin) atomic orbitals, in second variation, and positive where parallel to the atom's spin.", "The dipolar part is summed over the spin density of the run without spin–orbit coupling. It leaves out each atom's field on itself, taking an atom to be all the points that lie nearest to it.", "In its projected form, r²SCAN sees the spin density only along the direction that is being tested, so a tilt of the spins away from that direction has no exchange field.", "The finest k-mesh has 2,160 points. The directions' energies are summed on it by tetrahedra, which have no smearing but converge more slowly with the k-mesh. The density, the spin and orbital moments and the elements' shares have a Gaussian smearing of 0.1 eV. The PAW data and the cutoff, of 561 eV, are the defaults of the DFT code."]}, "run_times": {"this_property": ["r²SCAN single point (11 atoms, 270 k-points, spin-polarised): 46 s on 8 vCPUs (Intel Xeon).", "NumPy and SciPy, dipolar sum over the spin density: 5 s on 8 vCPUs (Intel Xeon).", "r²SCAN single point with force-theorem magnetic anisotropy, continued from the converged state (11 atoms, 270 k-points, 2,160-point k-mesh for the non-self-consistent bands, spin-polarised): 4.6 min on 8 vCPUs (Intel Xeon).", "Together these used 44 vCPU-minutes."]}}